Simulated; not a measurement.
{"material": "amorphous SiO₂ on InGaSb₂", "family": "amorphous insulators on silicon, germanium and other cubic channels", "design": {"channel": "InGaSb2", "host": "Si", "guest": null, "share": 0.2, "nitrogen": 0}, "what": "one periodic stack of amorphous SiO₂ and InGaSb₂(001), with two interfaces", "formula": "Ga24In24O138Sb40Si63", "method": "A stack is periodic, with two abrupt interfaces on InGaSb₂(001), and has no native oxide, interlayer, hydrogen or fixed charge. Both of the channel's faces end in Ga and In. The insulator has just enough extra anions to take the electrons of the faces' cut bonds. The channel is an unstrained, ordered cell of eight atoms, and not a random alloy. The insulator was melted and quenched between the faces by the learned potential PET-MAD, with every mass set to 25 u, under restraints that keep the channel whole, its back bonds free of anions, the anions apart and the film unpolarised. Then r²SCAN relaxed it for up to about eight steps at one k-point, with the channel's inner planes held, and lined up the two sides by the potentials at their atoms. The insulator's edges are medians over 6 cells of the glass alone, which PET-MAD quenched and r²SCAN relaxed. They are from PBE0 with 1/ε∞ of exact exchange, in one snapshot of PET-MAD's zero-point and 300 K vibrations. The channel's edges are HSE06's at r²SCAN's lattice, with the valence edge raised as spin–orbit coupling raises r²SCAN's. The code is our DFT code, but for the channel's lattice and spin–orbit shift and the glass's ε∞, which are VASP's.", "check_against_measurements": {"summary": "This method failed its check, against internal photoemission from one group on 12 channels and photoemission from seven groups on silicon. Between channels, a change in the insulator's conduction edge over the channel's valence edge was 0.68 eV off (root mean square), where 0.5 was allowed and predicting no change gives 0.70. A change of insulator was 0.69 eV off for electrons, against 0.64, and 0.87 for holes, against 0.92. Without silica, both were about twice as far off as predicting no change. Against internal photoemission, the conduction edges of insulators other than silica lay 0.5 eV too low on silicon, on average, and 0.5 eV too high on germanium. Barriers for holes were 0.7 eV too high on average, and Al₂O₃'s and HfO₂'s on silicon 0.9 to 2.3 eV too high. Nine of the alloy channels weren't compared, SiGe among them. The channel's gap, which the barrier for electrons subtracts, is unchecked, as are the density, the permittivity and the bonds.", "properties": {}}, "caveats": ["The potential feels no long-range field, and it sets where the ions near the interface end up, and so the interface's dipole. Melting eight pairs again in r²SCAN moved their mean barriers by up to 0.7 eV, and the standard errors leave that out.", "A stack has a gap if r²SCAN gives it over 0.3 eV at its one k-point. The others are averaged in, and the mean is unsound if they are the majority.", "By our own rule, a cell is partly crystallised if its cations' strongest Bragg peak is over half a perfect crystal's. Glassy ones have 0.15 to 0.4 of it, and some lie between.", "The hybrid's gaps of these glasses can miss those of real films by about 2 eV either way. Silica's is 9.9 eV against a measured 8.9 (Afanas'ev and Stesmans, 2000)."], "caution": "Some of these results are doubtful; see the notes after them.", "this_stack": {"electron_barrier_ev": 4.213, "hole_barrier_ev": 5.497, "r2scan_gap_at_one_k_point_ev": 0.638}, "mean_of_all_stacks": {"electron_barrier_ev": 4.478, "hole_barrier_ev": 5.232, "percent_with_a_gap": 80.0}, "partly_crystallised": false, "strongest_bragg_peak_of_the_cations": 0.172, "mean_atom_of_the_channel_faces": {"bonds_to_insulator_anions": 2.062, "bonds_to_insulator_cations": 0.188, "bonds_along_the_face": 0.0, "share_with_under_four_bonds": 0.125}, "largest_force_left_ev_angstrom": 0.112, "quench_ps": 13.8, "structure_from_learned_potential": {"lattice_angstrom": [[12.697, 0.0, 0.0], [0.0, 12.697, 0.0], [0.0, 0.0, 35.035]], "sites_fractional": [["Ga", 0.0114, 0.0322, 0.4571], ["In", 0.2264, 0.2644, 0.4528], ["Ga", 0.0297, 0.4798, 0.4724], ["In", 0.2627, 0.7553, 0.4421], ["Ga", 0.4614, 0.0075, 0.4401], ["In", 0.8028, 0.3037, 0.4582], ["Ga", 0.4954, 0.479, 0.4652], ["In", 0.7618, 0.7501, 0.4556], ["Sb", 0.1093, 0.3937, 0.4043], ["Sb", 0.3563, 0.1411, 0.3995], ["Sb", 0.1042, 0.8808, 0.4106], ["Sb", 0.4179, 0.6302, 0.409], ["Sb", 0.6153, 0.3728, 0.4135], ["Sb", 0.8819, 0.134, 0.4095], ["Sb", 0.6187, 0.8849, 0.4107], ["Sb", 0.8838, 0.6054, 0.4114], ["Ga", 0.0037, 0.2535, 0.3626], ["In", 0.2387, 0.9907, 0.3611], ["Ga", 0.9895, 0.7424, 0.3652], ["In", 0.2646, 0.5138, 0.365], ["Ga", 0.5006, 0.2508, 0.3625], ["In", 0.7513, 0.003, 0.3632], ["Ga", 0.5127, 0.7591, 0.3621], ["In", 0.7452, 0.4997, 0.3634], ["Sb", 0.1164, 0.125, 0.3171], ["Sb", 0.3836, 0.375, 0.3171], ["Sb", 0.1164, 0.625, 0.3171], ["Sb", 0.3836, 0.875, 0.3171], ["Sb", 0.6164, 0.125, 0.3171], ["Sb", 0.8836, 0.375, 0.3171], ["Sb", 0.6164, 0.625, 0.3171], ["Sb", 0.8836, 0.875, 0.3171], ["Ga", 0.0, 0.0, 0.2718], ["In", 0.25, 0.25, 0.2718], ["Ga", 0.0, 0.5, 0.2718], ["In", 0.25, 0.75, 0.2718], ["Ga", 0.5, 0.0, 0.2718], ["In", 0.75, 0.25, 0.2718], ["Ga", 0.5, 0.5, 0.2718], ["In", 0.75, 0.75, 0.2718], ["Sb", 0.1164, 0.375, 0.2265], ["Sb", 0.3836, 0.125, 0.2265], ["Sb", 0.1164, 0.875, 0.2265], ["Sb", 0.3836, 0.625, 0.2265], ["Sb", 0.6164, 0.375, 0.2265], ["Sb", 0.8836, 0.125, 0.2265], ["Sb", 0.6164, 0.875, 0.2265], ["Sb", 0.8836, 0.625, 0.2265], ["Ga", 0.0, 0.25, 0.1812], ["In", 0.25, 0.0, 0.1812], ["Ga", 0.0, 0.75, 0.1812], ["In", 0.25, 0.5, 0.1812], ["Ga", 0.5, 0.25, 0.1812], ["In", 0.75, 0.0, 0.1812], ["Ga", 0.5, 0.75, 0.1812], ["In", 0.75, 0.5, 0.1812], ["Sb", 0.1164, 0.125, 0.1359], ["Sb", 0.3836, 0.375, 0.1359], ["Sb", 0.1164, 0.625, 0.1359], ["Sb", 0.3836, 0.875, 0.1359], ["Sb", 0.6164, 0.125, 0.1359], ["Sb", 0.8836, 0.375, 0.1359], ["Sb", 0.6164, 0.625, 0.1359], ["Sb", 0.8836, 0.875, 0.1359], ["Ga", 0.0048, 0.9939, 0.0907], ["In", 0.2453, 0.2546, 0.0927], ["Ga", 0.0004, 0.497, 0.0936], ["In", 0.2604, 0.741, 0.0899], ["Ga", 0.4895, 0.005, 0.0909], ["In", 0.7546, 0.2518, 0.0911], ["Ga", 0.4857, 0.5161, 0.0948], ["In", 0.7539, 0.7464, 0.0876], ["Sb", 0.1027, 0.3666, 0.0495], ["Sb", 0.3718, 0.1281, 0.0471], ["Sb", 0.1219, 0.8647, 0.0455], ["Sb", 0.4095, 0.6411, 0.0434], ["Sb", 0.6185, 0.3976, 0.0564], ["Sb", 0.9042, 0.1321, 0.0466], ["Sb", 0.6121, 0.8843, 0.0448], ["Sb", 0.9034, 0.6246, 0.0455], ["Ga", 0.057, 0.1895, 0.9967], ["In", 0.2346, 0.0025, 0.9993], ["Ga", 0.0524, 0.7137, 0.9974], ["In", 0.2531, 0.5032, 0.0243], ["Ga", 0.5094, 0.2643, 0.0184], ["In", 0.7255, 0.0496, 0.0132], ["Ga", 0.5702, 0.825, 0.9742], ["In", 0.7738, 0.4806, 0.0093], ["O", 0.7498, 0.3301, 0.5285], ["O", 0.0812, 0.1549, 0.908], ["O", 0.8857, 0.762, 0.6752], ["O", 0.5224, 0.1412, 0.6365], ["O", 0.5056, 0.0687, 0.9577], ["Si", 0.4523, 0.0343, 0.6411], ["O", 0.6428, 0.0635, 0.5184], ["Si", 0.1576, 0.1642, 0.7236], ["Si", 0.5661, 0.7771, 0.531], ["O", 0.4628, 0.1144, 0.5538], ["Si", 0.8398, 0.2431, 0.8266], ["Si", 0.0588, 0.0406, 0.9256], ["Si", 0.5352, 0.1351, 0.5165], ["O", 0.4045, 0.0451, 0.8939], ["Si", 0.8812, 0.4287, 0.7852], ["O", 0.7728, 0.1862, 0.7931], ["Si", 0.6777, 0.2689, 0.8845], ["Si", 0.2712, 0.6807, 0.615], ["O", 0.1033, 0.3506, 0.9112], ["O", 0.4629, 0.354, 0.7963], ["O", 0.5984, 0.6535, 0.8268], ["O", 0.2446, 0.5568, 0.613], ["O", 0.0816, 0.8086, 0.7051], ["Si", 0.037, 0.5107, 0.6942], ["O", 0.0978, 0.1909, 0.7634], ["O", 0.6538, 0.9781, 0.5862], ["Si", 0.1714, 0.8285, 0.6726], ["O", 0.6061, 0.3884, 0.5776], ["O", 0.8462, 0.8689, 0.9499], ["Si", 0.6736, 0.1063, 0.7925], ["Si", 0.3283, 0.1299, 0.8719], ["O", 0.9129, 0.5024, 0.7052], ["O", 0.603, 0.6366, 0.9014], ["O", 0.2744, 0.3752, 0.6439], ["Si", 0.1678, 0.3313, 0.6631], ["Si", 0.5023, 0.848, 0.7448], ["O", 0.5628, 0.2597, 0.5182], ["Si", 0.5651, 0.181, 0.9564], ["O", 0.3645, 0.9168, 0.4645], ["Si", 0.3805, 0.6686, 0.7637], ["O", 0.3089, 0.4257, 0.7509], ["O", 0.976, 0.714, 0.9547], ["Si", 0.9277, 0.9026, 0.5353], ["O", 0.2035, 0.6082, 0.4591], ["O", 0.7551, 0.1481, 0.57], ["O", 0.1577, 0.4355, 0.493], ["O", 0.5712, 0.8255, 0.7833], ["O", 0.3112, 0.9824, 0.5375], ["Si", 0.0526, 0.2691, 0.7958], ["O", 0.6303, 0.195, 0.9177], ["O", 0.1506, 0.3141, 0.8212], ["O", 0.0652, 0.057, 0.6187], ["Si", 0.8247, 0.8673, 0.6629], ["O", 0.1684, 0.2359, 0.9691], ["O", 0.5831, 0.7847, 0.5842], ["O", 0.5624, 0.169, 0.7939], ["O", 0.2344, 0.4496, 0.9699], ["Si", 0.9646, 0.8491, 0.8432], ["Si", 0.1801, 0.9469, 0.8621], ["O", 0.2753, 0.215, 0.9019], ["Si", 0.5847, 0.3935, 0.6928], ["O", 0.254, 0.083, 0.7328], ["O", 0.137, 0.9548, 0.9063], ["O", 0.4045, 0.0421, 0.6834], ["Si", 0.8986, 0.7717, 0.9258], ["Si", 0.2919, 0.4405, 0.6043], ["Si", 0.0187, 0.9401, 0.6156], ["O", 0.9058, 0.7755, 0.533], ["Si", 0.432, 0.4391, 0.7635], ["Si", 0.7497, 0.9402, 0.8494], ["Si", 0.8198, 0.2495, 0.556], ["O", 0.2854, 0.2559, 0.5058], ["Si", 0.199, 0.5553, 0.9488], ["O", 0.7902, 0.9274, 0.7017], ["O", 0.5402, 0.4159, 0.6504], ["O", 0.0922, 0.5496, 0.9235], ["Si", 0.8044, 0.4272, 0.9313], ["Si", 0.2484, 0.526, 0.4904], ["O", 0.298, 0.5879, 0.9215], ["O", 0.4447, 0.5486, 0.8679], ["O", 0.669, 0.7699, 0.5072], ["O", 0.4838, 0.8714, 0.5241], ["Si", 0.6214, 0.8849, 0.6138], ["O", 0.7834, 0.2137, 0.8668], ["O", 0.2607, 0.4505, 0.8636], ["Si", 0.9843, 0.7265, 0.7014], ["O", 0.7169, 0.3782, 0.9034], ["O", 0.9577, 0.8094, 0.8873], ["O", 0.9338, 0.7584, 0.4625], ["O", 0.6811, 0.0309, 0.8294], ["Si", 0.8347, 0.2588, 0.6382], ["Si", 0.697, 0.6499, 0.9313], ["O", 0.5732, 0.5798, 0.6063], ["O", 0.4507, 0.7348, 0.7332], ["O", 0.4051, 0.9341, 0.7466], ["O", 0.6546, 0.0695, 0.6842], ["O", 0.3611, 0.028, 0.6094], ["O", 0.7711, 0.0618, 0.9589], ["Si", 0.0374, 0.4549, 0.9003], ["O", 0.0948, 0.2679, 0.54], ["O", 0.8472, 0.3394, 0.6732], ["O", 0.0057, 0.9142, 0.5715], ["O", 0.5208, 0.9246, 0.6374], ["O", 0.6281, 0.1789, 0.9987], ["O", 0.9954, 0.373, 0.7777], ["O", 0.3994, 0.6975, 0.61], ["O", 0.588, 0.8899, 0.7141], ["O", 0.1117, 0.2445, 0.6365], ["Si", 0.1621, 0.4369, 0.834], ["Si", 0.8822, 0.6807, 0.7837], ["O", 0.362, 0.4714, 0.4831], ["O", 0.4499, 0.7518, 0.8653], ["Si", 0.977, 0.7079, 0.5021], ["O", 0.9398, 0.7029, 0.7435], ["O", 0.48, 0.1034, 0.478], ["Si", 0.0417, 0.1454, 0.6497], ["O", 0.2508, 0.5933, 0.5308], ["O", 0.4403, 0.5616, 0.7784], ["Si", 0.3467, 0.0764, 0.5668], ["O", 0.0671, 0.1646, 0.4759], ["O", 0.8062, 0.3908, 0.7501], ["Si", 0.8235, 0.983, 0.93], ["Si", 0.3193, 0.5576, 0.8771], ["O", 0.7416, 0.5358, 0.9481], ["O", 0.0783, 0.9077, 0.8372], ["O", 0.0765, 0.1109, 0.6929], ["Si", 0.5009, 0.2527, 0.8214], ["Si", 0.7205, 0.0356, 0.5532], ["Si", 0.1636, 0.2438, 0.9223], ["O", 0.5961, 0.266, 0.6955], ["Si", 0.2083, 0.7127, 0.5347], ["O", 0.2688, 0.6557, 0.8539], ["O", 0.2609, 0.1686, 0.5707], ["Si", 0.6219, 0.3648, 0.5321], ["O", 0.2701, 0.6296, 0.7452], ["O", 0.504, 0.8786, 0.9339], ["O", 0.9462, 0.7472, 0.8159], ["O", 0.2737, 0.8618, 0.8572], ["O", 0.9794, 0.96, 0.4995], ["O", 0.9165, 0.1668, 0.6484], ["O", 0.239, 0.7298, 0.6557], ["O", 0.2419, 0.3766, 0.5695], ["O", 0.8148, 0.9588, 0.5429], ["O", 0.1797, 0.5156, 0.7989], ["Si", 0.6557, 0.7551, 0.8073], ["Si", 0.62, 0.1763, 0.6636], ["Si", 0.0125, 0.2453, 0.5064], ["O", 0.6539, 0.7121, 0.9683], ["O", 0.8317, 0.3709, 0.8225], ["O", 0.2922, 0.7877, 0.5111], ["O", 0.9685, 0.5807, 0.5026], ["O", 0.9127, 0.4521, 0.9092], ["Si", 0.4317, 0.986, 0.9342], ["O", 0.8581, 0.3059, 0.5953], ["O", 0.7146, 0.2197, 0.6379], ["Si", 0.5359, 0.4559, 0.6073], ["O", 0.9076, 0.1996, 0.5277], ["O", 0.106, 0.8681, 0.636], ["Si", 0.3628, 0.8955, 0.5098], ["O", 0.0795, 0.0463, 0.9726], ["O", 0.0533, 0.4724, 0.855], ["Si", 0.3278, 0.9902, 0.715], ["O", 0.7464, 0.9635, 0.8943], ["O", 0.4869, 0.2783, 0.9667], ["O", 0.6946, 0.4594, 0.6955], ["O", 0.6847, 0.0314, 0.7559], ["O", 0.6955, 0.827, 0.8425], ["O", 0.1734, 0.6379, 0.9849], ["O", 0.3252, 0.9585, 0.9563], ["Si", 0.5055, 0.6726, 0.5877], ["O", 0.1151, 0.4988, 0.73], ["O", 0.2143, 0.7411, 0.5797], ["O", 0.8865, 0.5543, 0.7917], ["O", 0.9577, 0.3489, 0.4843], ["O", 0.4999, 0.6694, 0.5412], ["O", 0.9639, 0.2112, 0.8226], ["O", 0.4006, 0.1956, 0.8418], ["O", 0.7165, 0.8404, 0.6391], ["Si", 0.2227, 0.2695, 0.545], ["O", 0.4151, 0.455, 0.5941], ["O", 0.5903, 0.4622, 0.5055], ["O", 0.8713, 0.9343, 0.8347], ["O", 0.7999, 0.7, 0.9116], ["O", 0.5069, 0.4283, 0.7265], ["Si", 0.2179, 0.5158, 0.7552], ["Si", 0.6793, 0.9789, 0.7146], ["O", 0.7583, 0.7173, 0.783], ["Si", 0.8138, 0.4227, 0.7055], ["O", 0.0978, 0.7395, 0.515], ["O", 0.9377, 0.022, 0.9155], ["Si", 0.3365, 0.7594, 0.8433], ["O", 0.0409, 0.6297, 0.679], ["O", 0.9042, 0.935, 0.6367], ["O", 0.8273, 0.3691, 0.9713], ["O", 0.1952, 0.2749, 0.7038], ["O", 0.5868, 0.291, 0.8532], ["Si", 0.5261, 0.6477, 0.865], ["O", 0.0791, 0.4237, 0.6648], ["O", 0.2339, 0.0607, 0.8517], ["O", 0.2543, 0.9062, 0.693], ["O", 0.3574, 0.7521, 0.7978]]}, "structure_after_r2scan": {"lattice_angstrom": [[12.697, 0.0, 0.0], [0.0, 12.697, 0.0], [0.0, 0.0, 35.035]], "sites_fractional": [["Ga", 0.0124, 0.0306, 0.4554], ["In", 0.2301, 0.2612, 0.4503], ["Ga", 0.0277, 0.4798, 0.4692], ["In", 0.262, 0.7549, 0.4404], ["Ga", 0.4621, 0.0052, 0.4377], ["In", 0.8012, 0.3043, 0.4541], ["Ga", 0.493, 0.4783, 0.4625], ["In", 0.7622, 0.7494, 0.4551], ["Sb", 0.1122, 0.3918, 0.4035], ["Sb", 0.3539, 0.1374, 0.398], ["Sb", 0.101, 0.8762, 0.41], ["Sb", 0.4199, 0.6332, 0.4083], ["Sb", 0.6112, 0.3683, 0.412], ["Sb", 0.8831, 0.1349, 0.4084], ["Sb", 0.6214, 0.8852, 0.4112], ["Sb", 0.8765, 0.6023, 0.4112], ["Ga", 0.0047, 0.2543, 0.3616], ["In", 0.2343, 0.9858, 0.3604], ["Ga", 0.9857, 0.7386, 0.3649], ["In", 0.2655, 0.5143, 0.3648], ["Ga", 0.4974, 0.2462, 0.3611], ["In", 0.7511, 0.0038, 0.363], ["Ga", 0.5159, 0.7619, 0.3614], ["In", 0.7419, 0.4962, 0.3627], ["Sb", 0.1164, 0.125, 0.3171], ["Sb", 0.3836, 0.375, 0.3171], ["Sb", 0.1164, 0.625, 0.3171], ["Sb", 0.3836, 0.875, 0.3171], ["Sb", 0.6164, 0.125, 0.3171], ["Sb", 0.8836, 0.375, 0.3171], ["Sb", 0.6164, 0.625, 0.3171], ["Sb", 0.8836, 0.875, 0.3171], ["Ga", 0.0, 0.0, 0.2718], ["In", 0.25, 0.25, 0.2718], ["Ga", 0.0, 0.5, 0.2718], ["In", 0.25, 0.75, 0.2718], ["Ga", 0.5, 0.0, 0.2718], ["In", 0.75, 0.25, 0.2718], ["Ga", 0.5, 0.5, 0.2718], ["In", 0.75, 0.75, 0.2718], ["Sb", 0.1164, 0.375, 0.2265], ["Sb", 0.3836, 0.125, 0.2265], ["Sb", 0.1164, 0.875, 0.2265], ["Sb", 0.3836, 0.625, 0.2265], ["Sb", 0.6164, 0.375, 0.2265], ["Sb", 0.8836, 0.125, 0.2265], ["Sb", 0.6164, 0.875, 0.2265], ["Sb", 0.8836, 0.625, 0.2265], ["Ga", 0.0, 0.25, 0.1812], ["In", 0.25, 0.0, 0.1812], ["Ga", 0.0, 0.75, 0.1812], ["In", 0.25, 0.5, 0.1812], ["Ga", 0.5, 0.25, 0.1812], ["In", 0.75, 0.0, 0.1812], ["Ga", 0.5, 0.75, 0.1812], ["In", 0.75, 0.5, 0.1812], ["Sb", 0.1164, 0.125, 0.1359], ["Sb", 0.3836, 0.375, 0.1359], ["Sb", 0.1164, 0.625, 0.1359], ["Sb", 0.3836, 0.875, 0.1359], ["Sb", 0.6164, 0.125, 0.1359], ["Sb", 0.8836, 0.375, 0.1359], ["Sb", 0.6164, 0.625, 0.1359], ["Sb", 0.8836, 0.875, 0.1359], ["Ga", 0.0055, 0.9925, 0.0904], ["In", 0.2424, 0.256, 0.092], ["Ga", 0.9998, 0.497, 0.0922], ["In", 0.2597, 0.7416, 0.0893], ["Ga", 0.4883, 0.0056, 0.0901], ["In", 0.7524, 0.2537, 0.0914], ["Ga", 0.4873, 0.5154, 0.094], ["In", 0.7518, 0.7488, 0.0872], ["Sb", 0.0989, 0.3637, 0.0461], ["Sb", 0.3672, 0.1266, 0.0457], ["Sb", 0.1177, 0.861, 0.044], ["Sb", 0.4092, 0.6411, 0.042], ["Sb", 0.6127, 0.3923, 0.0536], ["Sb", 0.9052, 0.1333, 0.0461], ["Sb", 0.61, 0.8839, 0.0425], ["Sb", 0.8977, 0.6226, 0.043], ["Ga", 0.0555, 0.1835, 0.9938], ["In", 0.2341, 0.9965, 0.9981], ["Ga", 0.0478, 0.7079, 0.9961], ["In", 0.2543, 0.4998, 0.0234], ["Ga", 0.5048, 0.2581, 0.015], ["In", 0.7285, 0.0492, 0.012], ["Ga", 0.5701, 0.8225, 0.9722], ["In", 0.7677, 0.4765, 0.0077], ["O", 0.7477, 0.3295, 0.5255], ["O", 0.0805, 0.1461, 0.9047], ["O", 0.8837, 0.7558, 0.6714], ["O", 0.52, 0.1371, 0.634], ["O", 0.5009, 0.0618, 0.9555], ["Si", 0.4498, 0.0303, 0.638], ["O", 0.6363, 0.0602, 0.5144], ["Si", 0.1549, 0.1617, 0.7223], ["Si", 0.5641, 0.7733, 0.5295], ["O", 0.4592, 0.1165, 0.5509], ["Si", 0.835, 0.2371, 0.8243], ["Si", 0.0564, 0.0333, 0.9232], ["Si", 0.5309, 0.1349, 0.5132], ["O", 0.401, 0.037, 0.891], ["Si", 0.8782, 0.4231, 0.7832], ["O", 0.7689, 0.1801, 0.7905], ["Si", 0.6725, 0.2607, 0.8824], ["Si", 0.2714, 0.6753, 0.6131], ["O", 0.1002, 0.3412, 0.9065], ["O", 0.4588, 0.3474, 0.7935], ["O", 0.5908, 0.6492, 0.8234], ["O", 0.2434, 0.5518, 0.6107], ["O", 0.0785, 0.7997, 0.703], ["Si", 0.0353, 0.5046, 0.6914], ["O", 0.0994, 0.19, 0.7625], ["O", 0.657, 0.9692, 0.5811], ["Si", 0.1665, 0.8209, 0.6701], ["O", 0.603, 0.3826, 0.5746], ["O", 0.8447, 0.8614, 0.9468], ["Si", 0.669, 0.101, 0.7899], ["Si", 0.3256, 0.1226, 0.8693], ["O", 0.9108, 0.4935, 0.701], ["O", 0.6076, 0.641, 0.8973], ["O", 0.2747, 0.3686, 0.6413], ["Si", 0.1681, 0.3253, 0.6609], ["Si", 0.4972, 0.8415, 0.7415], ["O", 0.5619, 0.2585, 0.5138], ["Si", 0.5617, 0.1733, 0.954], ["O", 0.3653, 0.9131, 0.4618], ["Si", 0.3785, 0.6626, 0.7609], ["O", 0.305, 0.4209, 0.7482], ["O", 0.9922, 0.7215, 0.9495], ["Si", 0.9272, 0.9035, 0.5324], ["O", 0.2022, 0.6064, 0.456], ["O", 0.752, 0.1447, 0.5652], ["O", 0.1541, 0.436, 0.4913], ["O", 0.5691, 0.8203, 0.7793], ["O", 0.3104, 0.9819, 0.534], ["Si", 0.0499, 0.2657, 0.795], ["O", 0.6242, 0.1842, 0.9144], ["O", 0.1453, 0.3115, 0.8213], ["O", 0.072, 0.0465, 0.6203], ["Si", 0.8219, 0.8624, 0.6615], ["O", 0.166, 0.2308, 0.9656], ["O", 0.5822, 0.7795, 0.5821], ["O", 0.558, 0.164, 0.7905], ["O", 0.2442, 0.4474, 0.9678], ["Si", 0.9603, 0.8462, 0.839], ["Si", 0.1752, 0.9422, 0.8587], ["O", 0.2736, 0.2087, 0.8988], ["Si", 0.5828, 0.3857, 0.6902], ["O", 0.2504, 0.0783, 0.7297], ["O", 0.1325, 0.9469, 0.9027], ["O", 0.4004, 0.0353, 0.68], ["Si", 0.9023, 0.7673, 0.9228], ["Si", 0.2908, 0.4356, 0.6021], ["Si", 0.0146, 0.9349, 0.6153], ["O", 0.9064, 0.7763, 0.5301], ["Si", 0.4285, 0.4324, 0.7608], ["Si", 0.7458, 0.9345, 0.8464], ["Si", 0.8169, 0.2474, 0.5526], ["O", 0.2839, 0.2527, 0.504], ["Si", 0.1948, 0.5497, 0.9485], ["O", 0.7848, 0.9169, 0.7011], ["O", 0.5396, 0.4086, 0.6476], ["O", 0.0829, 0.5348, 0.9266], ["Si", 0.7978, 0.4197, 0.9295], ["Si", 0.2462, 0.5235, 0.4873], ["O", 0.2834, 0.5924, 0.9185], ["O", 0.4422, 0.5491, 0.8687], ["O", 0.667, 0.7649, 0.5059], ["O", 0.4832, 0.8686, 0.5221], ["Si", 0.6217, 0.8817, 0.6106], ["O", 0.7784, 0.2068, 0.8642], ["O", 0.26, 0.4487, 0.8616], ["Si", 0.9803, 0.7188, 0.6983], ["O", 0.7108, 0.3696, 0.9015], ["O", 0.9516, 0.805, 0.8824], ["O", 0.9363, 0.7617, 0.4601], ["O", 0.6757, 0.0243, 0.8264], ["Si", 0.8327, 0.2518, 0.6348], ["Si", 0.6986, 0.6463, 0.929], ["O", 0.5733, 0.5736, 0.6033], ["O", 0.4476, 0.7275, 0.7295], ["O", 0.3986, 0.926, 0.7427], ["O", 0.6553, 0.0606, 0.68], ["O", 0.3594, 0.0247, 0.606], ["O", 0.7647, 0.0521, 0.9563], ["Si", 0.032, 0.4464, 0.8996], ["O", 0.0919, 0.2673, 0.5371], ["O", 0.8447, 0.3278, 0.6712], ["O", 0.9929, 0.9165, 0.5713], ["O", 0.5203, 0.9225, 0.6331], ["O", 0.6253, 0.1734, 0.9958], ["O", 0.993, 0.3688, 0.7761], ["O", 0.3997, 0.6911, 0.6087], ["O", 0.5807, 0.8858, 0.7104], ["O", 0.1119, 0.2383, 0.6344], ["Si", 0.1586, 0.4347, 0.8337], ["Si", 0.8773, 0.6751, 0.7806], ["O", 0.3569, 0.4644, 0.4776], ["O", 0.4474, 0.7515, 0.8623], ["Si", 0.9784, 0.7087, 0.4995], ["O", 0.9317, 0.6936, 0.7395], ["O", 0.4739, 0.1046, 0.4749], ["Si", 0.0412, 0.1404, 0.6482], ["O", 0.255, 0.5915, 0.5274], ["O", 0.4385, 0.5552, 0.7749], ["Si", 0.3441, 0.0751, 0.5638], ["O", 0.0662, 0.1649, 0.4728], ["O", 0.8061, 0.3835, 0.7474], ["Si", 0.8209, 0.9757, 0.9276], ["Si", 0.3153, 0.5572, 0.8757], ["O", 0.7347, 0.5288, 0.945], ["O", 0.0735, 0.9056, 0.8331], ["O", 0.0684, 0.1127, 0.6927], ["Si", 0.4969, 0.2461, 0.8188], ["Si", 0.7179, 0.0326, 0.548], ["Si", 0.1614, 0.2359, 0.9192], ["O", 0.5966, 0.2584, 0.6927], ["Si", 0.2104, 0.7096, 0.5326], ["O", 0.2691, 0.6512, 0.8492], ["O", 0.2559, 0.1649, 0.5683], ["Si", 0.6197, 0.363, 0.529], ["O", 0.2666, 0.6243, 0.7434], ["O", 0.4992, 0.8716, 0.932], ["O", 0.9438, 0.7448, 0.811], ["O", 0.2684, 0.8576, 0.852], ["O", 0.992, 0.9587, 0.4989], ["O", 0.9166, 0.16, 0.6427], ["O", 0.2381, 0.7243, 0.6537], ["O", 0.2399, 0.3737, 0.5671], ["O", 0.8127, 0.9611, 0.5337], ["O", 0.1747, 0.5086, 0.797], ["Si", 0.6509, 0.7494, 0.8043], ["Si", 0.6195, 0.169, 0.6607], ["Si", 0.0106, 0.2451, 0.5032], ["O", 0.655, 0.7104, 0.9653], ["O", 0.8269, 0.3648, 0.8199], ["O", 0.2924, 0.7859, 0.5087], ["O", 0.9678, 0.5819, 0.4993], ["O", 0.9064, 0.4395, 0.9064], ["Si", 0.4274, 0.9795, 0.932], ["O", 0.8537, 0.3025, 0.5923], ["O", 0.7131, 0.211, 0.6342], ["Si", 0.5346, 0.4501, 0.6047], ["O", 0.9057, 0.1991, 0.5244], ["O", 0.0973, 0.8529, 0.6331], ["Si", 0.3631, 0.8934, 0.5072], ["O", 0.078, 0.041, 0.9698], ["O", 0.0518, 0.4744, 0.8549], ["Si", 0.3225, 0.9847, 0.7115], ["O", 0.7457, 0.9562, 0.8912], ["O", 0.4842, 0.2717, 0.9631], ["O", 0.6932, 0.4508, 0.6929], ["O", 0.6781, 0.0284, 0.7526], ["O", 0.6913, 0.8214, 0.8392], ["O", 0.1688, 0.6298, 0.985], ["O", 0.3186, 0.9544, 0.953], ["Si", 0.5047, 0.667, 0.5857], ["O", 0.1117, 0.4957, 0.7277], ["O", 0.2169, 0.7368, 0.5776], ["O", 0.8826, 0.5489, 0.7888], ["O", 0.9554, 0.348, 0.4809], ["O", 0.4965, 0.6661, 0.5393], ["O", 0.9592, 0.2057, 0.82], ["O", 0.3972, 0.1876, 0.8386], ["O", 0.7162, 0.8377, 0.6362], ["Si", 0.2192, 0.2667, 0.5427], ["O", 0.4137, 0.451, 0.5917], ["O", 0.5866, 0.4615, 0.5032], ["O", 0.8659, 0.93, 0.8299], ["O", 0.8074, 0.688, 0.911], ["O", 0.5028, 0.4198, 0.7234], ["Si", 0.2139, 0.5108, 0.7536], ["Si", 0.6741, 0.9725, 0.7121], ["O", 0.7533, 0.7104, 0.7799], ["Si", 0.8124, 0.4137, 0.7028], ["O", 0.0992, 0.7365, 0.5134], ["O", 0.9347, 0.0166, 0.9131], ["Si", 0.335, 0.7565, 0.8398], ["O", 0.0368, 0.6229, 0.6754], ["O", 0.9019, 0.9354, 0.6376], ["O", 0.8211, 0.3637, 0.9697], ["O", 0.1954, 0.27, 0.7016], ["O", 0.5837, 0.284, 0.8502], ["Si", 0.5237, 0.6474, 0.8632], ["O", 0.0803, 0.4183, 0.6623], ["O", 0.2303, 0.0557, 0.8485], ["O", 0.2462, 0.9047, 0.6887], ["O", 0.359, 0.7487, 0.7943]]}, "definitions": "The barrier for holes is the channel's valence edge less the insulator's, and that for electrons is the insulator's conduction edge less the channel's. By our own rule, the glass's valence edge passes over one filled level for every 20 anions, which in oxides usually puts it 0.2 to 0.7 eV under the highest, and with nitrogen can put it further. Its conduction edge passes over up to as many empty levels that are spread over fewer than ten atoms.", "notes_on_the_results": {"caveats": ["The channel has next to no gap in this calculation, and any that the real one has would lower the barrier for electrons."]}, "run_times": ["r²SCAN and HSE06 on the channel's crystal in our DFT code (8 atoms): 296 s on 16 vCPUs (Intel Xeon).", "melt, quench and vibrations of the glass with PET-MAD, 6 runs (117 atoms): 2,438 to 2,602 s each on 4 vCPUs (AMD EPYC).", "r²SCAN relaxation of the glass in our DFT code, 6 runs (117 atoms): 114 to 294 s each on 16 vCPUs (AMD EPYC, Intel Xeon).", "levels of the glass in our DFT code, once with HSE06 and twice with dielectric-dependent PBE0, 6 runs (117 atoms): 205 to 374 s each on 16 vCPUs (AMD EPYC, Intel Xeon).", "melt and quench of the insulator on the channel with PET-MAD, 10 runs (289 atoms): 1,551 to 2,124 s each on 16 vCPUs (AMD EPYC).", "r²SCAN relaxation of the stack in our DFT code, 10 runs (289 atoms): 316 to 804 s each on 16 vCPUs (AMD EPYC, Intel Xeon)."]}